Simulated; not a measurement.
{"formula": "NaGdTeS", "space_group": "R3m", "property": "electric field gradients and quadrupole couplings", "method": {"name": "r²SCAN+rVV10", "program": "dft", "known_error": "In our tests on 74 crystals, none a known magnet or with a U, 83 quadrupole couplings lay typically 10% from the measured ones, but small ones can be far off, and in four salts with nearly degenerate d orbitals Fe's Mössbauer splittings were mostly 1.6 to 3 times too large."}, "notes": ["The gradients are for atoms at rest. Vzz is the tensor's principal value of largest size. A coupling is the size of eQVzz/h, for the isotope's tabulated quadrupole moment Q (Stone, IAEA, INDC(NDS)-0833, 2021).", "Spin–orbit coupling is left out, which can move the gradients at and beside Gd and Te. In our tests it moved some heavy elements' by next to nothing, and Bi's in Bi₂Se₃ by over half.", "The gradient at Gd is less sure than the known error says: in our tests on three metals, Gd's was 0.4 to 1.6 times the measured one.", "The gradients are those of the magnetic state, whose order, uneven filling of the orbitals or slight distortion can give a site a gradient or an asymmetry that the structure's symmetry forbids. Where it makes a site's atoms differ, the largest is given. An NQR line leaves out the hyperfine field of that order, which would split it.", "The remaining notes are on the crystal's structure and ground state.", "The gap in r²SCAN+rVV10 is typically 20 to 30% too narrow, by our tests.", "With spin–orbit coupling a gap in r²SCAN+rVV10 is usually too narrow, so it needn't be nearer the real one than the gap without.", "r²SCAN+rVV10 can choose the wrong magnetic order, or give one to a crystal that really has none."], "structure": {"cell": {"a": 4.206, "c": 21.102}, "sites": [["Na", "3a", 0, 0, 0], ["Gd", "3a", 0, 0, 0.4826], ["Te", "3a", 0, 0, 0.2388], ["S", "3a", 0, 0, 0.7498]], "relaxed_in": "r²SCAN+rVV10", "starting_structure": "a calculated one from the Open Quantum Materials Database"}, "values": {"sites": {"Na": {"Vzz_1e21_V_per_m2": -0.036, "asymmetry": 0.0, "Vzz_axis": "along c", "isotope": "23Na", "quadrupole_coupling_size_MHz": 0.089, "highest_NQR_line_MHz": 0.045}, "Gd": {"Vzz_1e21_V_per_m2": 3.17, "asymmetry": 0.01, "isotope": "155Gd", "quadrupole_coupling_size_MHz": 97.5, "highest_NQR_line_MHz": 48.7}, "Te": {"Vzz_1e21_V_per_m2": 3.89, "asymmetry": 0.01}, "S": {"Vzz_1e21_V_per_m2": -0.93, "asymmetry": 0.01, "isotope": "33S", "quadrupole_coupling_size_MHz": 1.56, "highest_NQR_line_MHz": 0.782}}}, "ground_state": {"method": "r²SCAN+rVV10", "program": "dft", "energy_above_hull_meV_per_atom": 36, "magnetic_order": "antiferromagnetic"}, "run_times": {"this_property": ["r²SCAN+rVV10 single point with electric field gradients (16 atoms, 128 k-points, spin-polarised): 29 s on 16 vCPUs (AMD EPYC)."]}}